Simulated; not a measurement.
{"formula": "K2HgZn2H6", "space_group": "P-1", "property": "effective masses", "method": {"name": "r²SCAN without spin–orbit coupling or phonons, as the bare bands' conductivity masses, averaged over each edge's carriers at 300 K", "program": "The DFT code and BoltzTraP2 26.3.1", "known_error": "In our tests against HSE06 with spin–orbit coupling, r²SCAN's mean masses were 8% off for the electrons of 12 semiconductors and 13% off for the holes of nine, which were mostly too light."}, "notes": ["A carrier's mass is the harmonic mean over directions.", "The distance to the next band is the least at one k-point, among the states within 0.1 eV of the edge.", "Spin–orbit coupling on its heavy atoms can change the masses markedly.", "Coordinates of k are in the reciprocal axes of the conventional cell.", "The remaining notes are on the crystal's structure and ground state.", "The gap in r²SCAN is typically 20 to 30% too narrow, by our tests.", "With spin–orbit coupling a gap in r²SCAN is usually too narrow, so it needn't be nearer the real one than the gap without."], "structure": {"cell": {"a": 5.16, "b": 6.45, "c": 6.972, "alpha": 100.78, "beta": 103.69, "gamma": 106.96}, "sites": [["K", "2i", 0.4395, 0.7022, 0.2588], ["Hg", "1a", 0, 0, 0], ["Zn", "2i", 0.1739, 0.6394, 0.6653], ["H", "2i", 0.1784, 0.4218, 0.4621], ["H", "2i", 0.2054, 0.5369, 0.8576], ["H", "2i", 0.3809, 0.8659, 0.6492]], "relaxed_in": "r²SCAN", "starting_structure": "a calculated one from the Alexandria database"}, "values": {"electron_mass_mₑ": 0.52, "electron_masses_by_direction_mₑ": {"at 5° from [011]": 0.21, "at 10° from the normal to the bc plane": 1.0, "at 9° from [01−1]": 17}, "electron_density_of_states_mass_mₑ": 1.6, "effective_density_of_conduction_states_at_300_K_per_cm3": 5.3e+19, "conduction_bottom_at": "zone-boundary point k = (0.5, 0, −0.5)", "distance_to_the_next_conduction_band_eV": 0.33, "hole_mass_mₑ": 1.3, "hole_masses_by_direction_mₑ": {"at 17° from the normal to the bc plane": 0.57, "at 8° from [1−1−1]": 2.4, "at 4° from [01−1]": 8.5}, "hole_density_of_states_mass_mₑ": 3.2, "effective_density_of_valence_states_at_300_K_per_cm3": 1.4e+20, "valence_top_at": "near k = (−0.08, 0.08, 0.17)", "distance_to_the_next_valence_band_eV": 0.43}, "ground_state": {"method": "r²SCAN", "program": "dft", "energy_above_hull_meV_per_atom": 47, "magnetic_order": "none"}, "run_times": {"this_property": ["r²SCAN single point with band energies, 5 runs (11 atoms, 60 k-points): from 6 s (bands at 272 k-points) to 15 s (bands at 288 k-points) on 16 vCPUs (Intel Xeon), summing to 59 s.", "r²SCAN single point with band energies (11 atoms, 60 k-points, bands at 1 k-point): 15 s on 4 vCPUs (Intel Xeon).", "BoltzTraP2, band interpolation and Boltzmann transport (11 atoms, 3 bands, 666 irreducible k-points): 9 s on 4 vCPUs (AMD EPYC).", "Together these used 17 vCPU-minutes."]}}